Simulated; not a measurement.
{"formula": "ZrPd5", "space_group": "C2/m", "property": "optical response and colour of a metal", "method": {"name": "r²SCAN", "program": "dft", "known_error": "In our tests on 21 metals, its reflectance near 633 nm missed the measured one by 4 percentage points in the median, but by 19 to 28 in copper, TiN and AuAl₂, and in an earlier test by 38 in VN."}, "notes": ["The spectrum is that of independent particles, without local fields or spin–orbit coupling. The free electrons' damping isn't calculated, but taken as 0.1 eV. The transitions between bands are smeared by 0.1 eV, and their lifetimes, which would smooth peaks and dips, are left out.", "A reflectance is a flat surface's at normal incidence, and the colour is that of its mirror reflection in daylight. They and ε are means over polarisations. The film is free-standing and has that mean ε, and the sunlight is AM1.5G. The sphere is far smaller than the wavelength, and a value for a range is a mean over photon energy.", "The lowest plasmon is taken as the first energy at which ε₁ rises through zero with an ε₂ under 2, or under 5 if that zero is sharp. The strongest peak of energy loss can lie far higher. Over 8 eV ε₁ often grazes zero, so the plasmon can be many eV wide, and another zero could have counted. Its energy hasn't been tested against measurement."], "values": {"unscreened_plasma_energy_of_free_electrons_eV": 4.19, "least_unscreened_plasma_energy_over_polarisations_eV": 3.46, "polarisation_of_plasmon_and_onset": "in the direction in which the crystal conducts best", "lowest_plasmon_eV": 8.84, "interband_onset_eV": null, "reflectance_percent": {"450 nm": 57, "550 nm": 57, "633 nm": 56, "650 nm": 56}, "permittivity_at_633_nm": {"ε1": 5.2, "ε2": 27}, "interband_ε2": {"0.5 eV": 39, "0.75 eV": 38, "1 eV": 36, "1.25 eV": 32, "1.5 eV": 28, "2 eV": 27, "3 eV": 20, "5 eV": 7.5}, "colour_CIELAB": {"L*": 80, "a*": 0, "b*": -1, "C*": 1}, "sunlight_absorbed_by_an_opaque_piece_percent": 41, "daylight_through_a_10_nm_film_percent": 16, "width_of_hyperbolic_range_eV": 0.0, "absorption_of_a_small_sphere_in_water_um2_per_um3": {"400 to 700 nm": 11, "700 to 1350 nm": 4.4}, "mean_interband_ε2_from_800_to_2500_nm": 34}, "structure": {"cell": {"a": 8.896, "b": 3.968, "c": 5.615, "beta": 108.14}, "sites": [["Zr", "2a", 0, 0, 0], ["Pd", "2c", 0, 0, 0.5], ["Pd", "4i", 0.3335, 0, 0.6705], ["Pd", "4i", 0.3351, 0, 0.1716]], "relaxed_in": "r²SCAN", "starting_structure": "a calculated one from the Alexandria database"}, "ground_state": {"method": "r²SCAN", "program": "dft", "energy_above_hull_meV_per_atom": 18, "magnetic_order": "none"}, "notes_on_the_results": {"notes": ["The free electrons' plasma energy is 4.19 eV (5.0 at 26° from c, 3.9 at 45° from a and 3.5 along b). The plasmon is given for light polarised in the direction in which the crystal conducts best. That polarisation's ε₁ first rises through zero at 1.42 eV, but with an ε₂ of 24 that is too damped to count as a plasmon. The lowest zero that is sharp, or has little loss, is the plasmon at 8.84 eV.", "For light polarised in the direction in which the crystal conducts best, the ε₂ of the transitions between bands is already over 1 at 0.3 eV, the lowest energy that is looked at, so no onset is given. A clear window, in which it stays under 1 just above the plasmon, is looked for only where the plasmon lies under 5 eV.", "At 633 nm, depending on the polarisation, the reflectance runs from 54 to 57%, a contrast of 3 points.", "The absorption of a small sphere of it in water has no strong, clear peak between 0.5 and 5 eV, but rises to 68 μm² per μm³ by 5 eV. The sphere's plasmon needs ε₁ near −3.5 and a small ε₂.", "From 1.65 eV to 2.99 eV, ε₁ is negative for one polarisation and positive for another, and that is the widest of several such stretches. But to count as hyperbolic it has to be larger in size than ε₂ in both, and no such range is 0.05 eV wide. Within that stretch it comes nearest at 2.50 eV, where ε is −2.9 + 22i at 9° from a and 3.7 + 28i nearly perpendicular to the ab plane.", "The remaining notes are on the crystal's structure and ground state.", "The crystal lies 18 meV per atom above another structure of this formula, one built by analogy with a form of HfPd₅, in space group Cmmm."]}, "run_times": {"this_property": ["r²SCAN single point with independent-particle optics (6 atoms, 648 k-points, 324-point k-mesh for the optics, 111 bands, k·p interpolation between the k-points): 3.6 min on 4 vCPUs (Intel Xeon)."]}}